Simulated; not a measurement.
{"formula": "Cs3La3PuTe8", "space_group": "R-3m", "property": "magnetic ground state among collinear orders", "method": {"name": "r²SCAN+rVV10", "program": "dft", "known_error": "On compounds of Ce, Yb and the actinides in our tests, it told rightly whether a magnet has a net moment or is an antiferromagnet in 29 of 41, and gave moments to 30 of 43 that have no magnetic order."}, "notes": ["The moments are spins alone, and a site's is that within a sphere whose radius is about 0.4 of its atom's shortest bond.", "A label such as Te2 counts that element's sites, in the structure's order.", "The values with spin–orbit coupling rest on a further run, with no atom moved and the spins started along c. All the others leave it out. A small change in an actinide's spin doesn't show that the coupling matters little.", "A partly filled 5f shell has several states in r²SCAN, and a calculation can end in one that is up to 0.1 eV per atom above the lowest, with another gap and another ranking of the magnetic orders.", "The moments on plutonium are the spins alone, without the orbital moment, which opposes the spin and is usually as large or larger. The real moments on plutonium, and their order, may be quite different, or they may vanish. With five 5f electrons plutonium's real moment is about 1 μB at most, and with six it is zero, so a larger spin here doesn't mean a larger real moment.", "The ground state's band edges weren't searched for again with spin–orbit coupling, so its gap with that may be too wide. The ground state's two gaps alone don't show whether spin–orbit coupling has inverted the bands.", "With spin–orbit coupling a gap in r²SCAN+rVV10 is usually too narrow, unless the bands are inverted, so it needn't be nearer the real one than the gap without.", "The nearest spins form triangles, whose three spins can't all be opposed. So a non-collinear order, which this search leaves out, may be lower."], "caution": "Some of these results are doubtful; see the notes after them.", "values": {"magnetic_order": "antiferromagnetic", "kind_of_order_is_decided_in_this_method": true, "net_moment_μB_per_formula_unit": 0.0, "site_moments_μB": {"Pu": [4.56, -4.56], "Te2": [0.07, -0.07]}, "with_spin_orbit": {"sizes_of_spin_moments_μB": {"Pu": 4.33}}, "without_it_on_the_same_k_points": {"sizes_of_spin_moments_μB": {"Pu": 4.56}}, "list_of_orders_from_another_structure_or_filling": [{"order": "spins opposed in 2/3 of the Pu–Pu pairs at 9.33 Å and 2/3 at 10.43 Å", "energy_meV_per_magnetic_atom": -113}, {"order": "the ground state's order (spins opposed in 2/3 of the Pu–Pu pairs at 9.33 Å and 1/3 at 10.43 Å)", "energy_meV_per_magnetic_atom": -113}, {"order": "spins opposed in none of the Pu–Pu pairs at 9.33 Å and all at 10.43 Å", "energy_meV_per_magnetic_atom": -1.4}, {"order": "parallel spins", "energy_meV_per_magnetic_atom": 0}]}, "structure": {"cell": {"a": 9.29, "c": 26.961}, "sites": [["Cs", "9d", 0.5, 0, 0.5], ["La", "9e", 0.5, 0, 0], ["Pu", "3a", 0, 0, 0], ["Te", "6c", 0, 0, 0.267], ["Te", "18h", 0.1598, 0.8402, 0.0637]], "relaxed_in": "r²SCAN+rVV10", "starting_structure": "a calculated one from the Alexandria database"}, "ground_state": {"method": "r²SCAN+rVV10", "program": "dft", "energy_above_hull_meV_per_atom": 57}, "notes_on_the_results": {"notes": ["By their coarse meshes of k-points, the list's energies can be several meV off.", "Spins are opposed in 2/3 of the Pu–Pu pairs at 9.29 Å and in 1/3 at 10.47 Å. The spins form alternating (101) layers, 7.7 Å apart. With its spins parallel, the net moment is 4.00 μB per formula unit, which counts the spin outside the spheres too.", "This is the lowest state found from four collinear starts. The list's distances and energies, per Pu, are from rougher runs with fewer k-points, on the structure to which parallel spins first relaxed. With the two compared states relaxed and with the full k-points, this state lies 5.8 meV per Pu below parallel spins.", "Parallel spins gain 117 meV per Pu by a distortion that changes the crystal's symmetry, to which an opposed order led, and the comparison allows for that. Much of that gain may come from another filling of the f orbitals, and not from the atoms' moves.", "In its magnetic order, a distortion strains the crystal by up to 0.2%, which is averaged out in the structure that is given.", "The list is from before parallel spins gained 117 meV per Pu, so its differences hold much of that gain, and aren't couplings of the spins.", "In r²SCAN+rVV10, a gap as narrow as this crystal's is often half the real one, or less.", "A run with spin–orbit coupling can settle in several states, so it was started both afresh and from the saved density of a run without the coupling. The two ended 3 meV per Pu atom apart, which is too close to rank. The values with the coupling are those of the start from the density, and the fresh start had a gap of 0.46 eV. These starts can't rule out a still lower state. Each run that read the density was on the DFT code, and its time includes a repeat of the run that saved it."]}}